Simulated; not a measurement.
{"property": "core-level binding energies and their shifts (XPS)", "surface": "hydroxylated monoclinic ZrO₂(-111), with 4.5 bridging OH per nm²", "species": "InMe3 (trimethylindium), adsorbed whole. Its In is bonded to 1 O of the surface; 1 of its C is bonded to 1 Zr of the surface; 1 of its H is bonded to 1 Zr of the surface. Within the slab 1 Zr–O bond opened.", "structure_from": "r²SCAN+rVV10 in our DFT code relaxed it, after a search with a learned potential. It's the lowest structure found in which the adsorbate stays whole, and its reactions, which may lead lower, weren't searched for. In that functional it lies at -1.41 eV from the clean slab and the free adsorbate.", "series": ["Core levels after adsorption of the compounds MMe3 on hydroxylated monoclinic ZrO₂(-111), with 4.5 bridging OH per nm², changing the central atom M", "Core levels after adsorption of InMe3 on hydroxylated crystalline oxides, changing the oxide", "Core levels after adsorption of InMe3 on monoclinic ZrO₂(-111), changing how the surface is ended"], "slab": "The slab was cut from the bulk crystal, with 3 trilayers, of which the lowest is held. Water was split on it, at places that were sought with the learned potential PET-MAD and ranked in r²SCAN+rVV10. Its back has the same ending, which is held too. Here its cell has 21 H, 78 O, 36 Zr, In and 3 C in all, on 1.33 nm², which makes 0.75 of the added species per nm². Every OH bridges two Zr, whereas half of those on the like face of HfO₂ are terminal, so the two differ in their sites as well as their cation.", "definition": "A binding energy is the energy that takes one electron out of that atom's core shell, with the other electrons relaxed and the nuclei held, as in the main line of an X-ray photoelectron spectrum (XPS). It counts from the clean face's vacuum level, with the substrate's own lines held where they are on the clean face, as spectra are aligned in practice. A measured spectrum counts from the sample's Fermi level, and so lies several eV lower, so it's the distances between the lines here, the substrate's included, that compare with one. A shift is this line less the other, so that a positive one is a higher binding energy. Its initial-state part is the change in the depth of the shell's Kohn–Sham level without a hole, and its final-state part is the rest, which is negative where the hole is better screened. Satellites, multiplets and vibrations are left out.", "method": "Plane-wave PAW DFT in VASP 6.6.1, in r²SCAN, HSE06 and PBEsol, all on that one structure, with a cutoff of 450 eV, real-space projectors, Gaussian smearing of 0.05 eV, the Γ point, and the Coulomb kernel cut off across the vacuum. The PAW files are H, O, Zr_sv, In_d and C. Each energy is the difference of two self-consistent total energies, with and without the hole (ΔSCF). The hole is spherical and has no spin, and the rest of the core is frozen. The runs have no spin. The electron leaves the slab. Our own classical correction turns the thin slab, with a hole in every cell, into a thick solid with one hole. It treats the hole as a charge in a layered dielectric (after Komsa and Pasquarello, Phys. Rev. Lett. 110, 095505, 2013), whose permittivity is the slab's own answer to a field in r²SCAN. With a hole the bands' fillings are held, with few or no empty bands, so VASP's warnings of too few bands and of their order are expected. The energy is minimised until a step gains under 3 meV, or for at most 16 steps (twice, if those still gain over 30), in PBEsol from the ground state's orbitals, and then in each other functional from the last one's. That aims at the state which grows out of the ground state, though where the hole pulls an empty level down, electrons can drift into it. Charges are Bader's, from critic2, and count the hole's own. They're only a rough guide to a shift, since a hole makes its atom's basin swell, and the border between two atoms of one element moves easily. So a species' gain of Bader electrons overstates what the hole draws from the slab, most of all where its atom is bonded to the surface. A bond here is a distance within about 0.4 Å of the sum of two covalent radii.", "scale": "The calculation gives only differences, so each functional is made to match one measured line of each element, which no shift depends on: In 3d5/2 at 443.9 eV from the Fermi level in indium (as given by the X-Ray Data Booklet), with HSE06 made to match r²SCAN on InMe3 gas instead; C 1s at 290.84 eV in CH4 gas (as given by Wang and Chong, 2025); Zr 3d5/2 at 178.8 eV from the Fermi level in zirconium (as given by the X-Ray Data Booklet), with HSE06 made to match r²SCAN on ZrCl4 gas instead; O 1s at 539.9 eV in H2O gas (as given by Ozaki et al., 2016). ", "known_errors": "Our lab check was on OH, water and small molecules on oxides, half of them on TiO₂. r²SCAN missed 14 measured shifts between two lines of one element in one sample by 0.30 eV on average, or 11% of their mean size (HSE06 by 0.31 eV and PBEsol by 0.29 eV), and by 1.1 at most, and had the right sign in 14 of the 14 of 0.2 eV or more. It missed 4 distances between lines of unlike elements by 0.34 eV on average, or 0.16% (HSE06 by 0.26 eV and PBEsol by 0.53 eV), and by 0.5 at most. That met our own marks. It had no case like this one, with such a species on this sort of substrate, so these values' errors may be larger. A transition metal's own line in a compound is less sure: r²SCAN missed 6 measured shifts of Ti, Cr, Fe and Co between gases by 0.45 eV on average, or 18% (HSE06 by 0.30 eV). The scale of In and Zr is set in a metallic crystal, and carries over to other materials less well. On such scales r²SCAN's binding energies of gases were off from measurements by -0.1 to +0.1 eV for Sn, -1.2 to -0.3 eV for Ti, -1.1 to -0.3 eV for Cr, +0.3 to +0.4 eV for Fe and +0.2 to +0.9 eV for Co (at most 0.3%), and no other element was tested. A distance between such a line and another element's has that error too, and shifts between like compounds should be surer. On the molecules by which we chose the PAW files, r²SCAN's shifts differed on average from those of all-electron PySCF, whose whole core relaxes, by 0.04 eV for In (2%; 3 molecules; 0.08 eV in the final-state part alone), 0.05 eV for C (1%; 10 molecules; 0.03 eV in the final-state part alone), 0.05 eV for Zr (2%; 4 molecules; 0.05 eV in the final-state part alone) and 0.03 eV for O (2%; 8 molecules; 0.05 eV in the final-state part alone). In tests on a few insulators and semiconductors, a line moved by 0.03 eV on average and 0.16 at most with the holes twice as far apart, at the same coverage (21 holes, in PBEsol); by 0.03 eV on average and 0.10 at most with a thicker slab (9 holes, in PBEsol); by 0.01 eV on average and 0.08 at most with a finer k-mesh (15 holes, in PBEsol); by 0.03 eV on average and 0.13 at most with a cutoff of 600 eV and exact projectors (9 holes, in r²SCAN). Between our thin slabs of one compound, the distance of the substrate's own lines from each other varies by up to about 0.4 eV (0.7 in SrTiO₃). No shift of a surface species from a free molecule was checked against measurements, and such a one also has the error of the face's vacuum level. The lines are for this coverage, and include the field of the species in the other cells. In three PBEsol tests outside metals, a quarter of the coverage moved a line by 0.14 to 0.37 eV, or 14 to 27% of the species' change to the vacuum level. A line also depends on its structure: bonds 0.02 Å shorter moved one molecule's Hf 4f by 0.22 eV.", "substrate": {"about": "Its own lines are of a hole on one atom near the clean slab's middle, which is only 5 Å under its outermost atoms, moved by their initial-state shifts to the mean of that element's atoms there.", "binding_energy_eV": {"Zr 3d5/2": {"r²SCAN": 186.1, "HSE06": 186.12, "PBEsol": 185.78}, "O 1s": {"r²SCAN": 534.66, "HSE06": 534.63, "PBEsol": 534.83}}, "standard_deviation_of_those_atoms'_levels_in_r²SCAN_eV": {"Zr": 0.05, "O": 0.22}, "electronic_permittivity_in_the_slab's_middle_in_r²SCAN": 4.9, "change_of_the_vacuum_level_from_the_clean_face's_in_r²SCAN_eV": 0.29}, "lines": [{"line": "In 3d5/2", "atom": "In1", "which_is": "In in InMe3, bonded to 3 C, and to O of the surface", "atoms_like_it_with_itself": 1, "bond_lengths_ang": {"C": [2.18, 2.18, 2.26], "surface O": [2.23]}, "height_over_the_clean_face's_outermost_heavy_atom_ang": 1.7, "binding_energy_eV": {"r²SCAN": 448.49, "HSE06": 448.49, "PBEsol": 448.46}, "shifts": [{"from": "free InMe3's In bonded to 3 C", "eV": {"r²SCAN": -2.0, "HSE06": -2.0, "PBEsol": -2.04}, "initial-state_part_in_r²SCAN_eV": -0.74, "final-state_part_in_r²SCAN_eV": -1.26}], "in_r²SCAN": {"bader_charge_without_and_with_the_hole_e": [1.38, 1.74], "species'_gain_of_bader_electrons_with_the_hole": 0.18, "correction_for_the_hole's_images_already_included_eV": 2.74}}, {"line": "C 1s", "atom": "C2", "which_is": "C in InMe3, bonded to 3 H and In, and to Zr of the surface", "atoms_like_it_with_itself": 1, "bond_lengths_ang": {"H": [1.09, 1.1, 1.1], "In": [2.26], "surface Zr": [2.79]}, "height_over_the_clean_face's_outermost_heavy_atom_ang": 1.5, "binding_energy_eV": {"r²SCAN": 288.09, "HSE06": 288.15, "PBEsol": 288.18}, "shifts": [{"from": "free InMe3's C bonded to 3 H and In", "eV": {"r²SCAN": -1.26, "HSE06": -1.24, "PBEsol": -1.28}, "initial-state_part_in_r²SCAN_eV": 0.07, "final-state_part_in_r²SCAN_eV": -1.33}], "in_r²SCAN": {"bader_charge_without_and_with_the_hole_e": [-0.48, -1.22], "species'_gain_of_bader_electrons_with_the_hole": 0.17, "correction_for_the_hole's_images_already_included_eV": 2.69}}, {"line": "C 1s", "atom": "C3", "which_is": "C in InMe3, bonded to 3 H and In", "atoms_like_it_with_itself": 1, "bond_lengths_ang": {"H": [1.09, 1.09, 1.09], "In": [2.18]}, "height_over_the_clean_face's_outermost_heavy_atom_ang": 3.5, "binding_energy_eV": {"r²SCAN": 287.88, "HSE06": 287.91, "PBEsol": 288.0}, "shifts": [{"from": "free InMe3's C bonded to 3 H and In", "eV": {"r²SCAN": -1.47, "HSE06": -1.48, "PBEsol": -1.48}, "initial-state_part_in_r²SCAN_eV": -0.57, "final-state_part_in_r²SCAN_eV": -0.9}], "in_r²SCAN": {"bader_charge_without_and_with_the_hole_e": [-0.39, -1.2], "species'_gain_of_bader_electrons_with_the_hole": 0.13, "correction_for_the_hole's_images_already_included_eV": 2.99}}, {"line": "C 1s", "atom": "C4", "which_is": "C in InMe3, bonded to 3 H and In", "atoms_like_it_with_itself": 1, "bond_lengths_ang": {"H": [1.09, 1.09, 1.1], "In": [2.18]}, "height_over_the_clean_face's_outermost_heavy_atom_ang": 1.3, "binding_energy_eV": {"r²SCAN": 288.05, "HSE06": 288.1, "PBEsol": 288.14}, "shifts": [{"from": "free InMe3's C bonded to 3 H and In", "eV": {"r²SCAN": -1.3, "HSE06": -1.29, "PBEsol": -1.34}, "initial-state_part_in_r²SCAN_eV": 0.0, "final-state_part_in_r²SCAN_eV": -1.3}], "in_r²SCAN": {"bader_charge_without_and_with_the_hole_e": [-0.41, -1.21], "species'_gain_of_bader_electrons_with_the_hole": 0.14, "correction_for_the_hole's_images_already_included_eV": 2.67}}, {"line": "Zr 3d5/2", "atom": "Zr5", "which_is": "surface Zr bonded to 6 O and H, and to C of the species", "atoms_like_it_with_itself": 1, "bond_lengths_ang": {"O": [2.03, 2.15, 2.17, 2.19, 2.2, 2.22], "H": [2.35], "species C": [2.79]}, "height_over_the_clean_face's_outermost_heavy_atom_ang": -1.3, "binding_energy_eV": {"r²SCAN": 186.41, "HSE06": 186.46, "PBEsol": 186.06}, "shifts": [{"from": "the substrate's own line", "eV": {"r²SCAN": 0.31, "HSE06": 0.34, "PBEsol": 0.28}, "initial-state_part_in_r²SCAN_eV": 0.32, "final-state_part_in_r²SCAN_eV": -0.01}], "in_r²SCAN": {"bader_charge_without_and_with_the_hole_e": [2.65, 2.66], "correction_for_the_hole's_images_already_included_eV": 2.35}}, {"line": "O 1s", "atom": "O6", "which_is": "surface O bonded to H and Zr, and to In of the species", "atoms_like_it_with_itself": 1, "bond_lengths_ang": {"H": [0.96], "Zr": [2.12], "species In": [2.23]}, "height_over_the_clean_face's_outermost_heavy_atom_ang": 0.4, "binding_energy_eV": {"r²SCAN": 536.09, "HSE06": 536.05, "PBEsol": 536.11}, "shifts": [{"from": "the substrate's own line", "eV": {"r²SCAN": 1.43, "HSE06": 1.41, "PBEsol": 1.28}, "initial-state_part_in_r²SCAN_eV": 0.44, "final-state_part_in_r²SCAN_eV": 0.99}], "in_r²SCAN": {"bader_charge_without_and_with_the_hole_e": [-1.31, -0.81], "correction_for_the_hole's_images_already_included_eV": 2.54}}], "agreement_of_the_functionals": {"shifts_whose_sign_they_agree_on": 6, "shifts_whose_sign_they_disagree_on": 0, "their_mean_span": "0.06 eV, or 5% of the shifts' mean size"}, "clean_face's_top_atoms'_binding_energies_in_r²SCAN_eV": ["O bonded to H and 2 Zr, 0.0 Å deep: 535.68", "O bonded to H and 2 Zr, 0.3 Å deep: 536.22", "Zr bonded to 7 O, 1.2 Å deep: 186.55", "O bonded to 3 Zr, 1.2 Å deep: 534.07", "Zr bonded to 6 O, 1.7 Å deep: 185.88", "O bonded to 4 Zr, 2.6 Å deep: 534.58", "Zr bonded to 7 O, 2.0 Å deep: 186.24", "O bonded to 3 Zr, 1.8 Å deep: 534.34", "O bonded to 3 Zr, 2.8 Å deep: 534.17"], "structure": {"about": "In Å, with z along the outward normal. The atoms with lines are numbered, and the rest of the species and the slab's nearest atoms follow.", "cell_ang": [[11.97, 0.0, 0.0], [-4.981, 11.115, 0.0], [0.0, 0.0, 25.0]], "atoms": ["In1 0.00 0.00 0.00", "C2 0.94 2.04 -0.23", "C3 -1.17 0.25 1.82", "C4 1.12 -1.83 -0.39", "Zr5 1.23 1.68 -2.98", "O6 -1.81 -0.06 -1.30", "H -1.83 -0.60 1.99", "H -1.79 1.15 1.76", "H -0.53 0.35 2.70", "H 0.44 -2.61 -0.76", "H 1.59 -2.25 0.50", "H 1.92 -1.61 -1.10", "H 1.68 2.56 -0.85", "H 0.14 2.77 -0.05", "H 1.49 1.92 0.72", "H -2.61 0.15 -0.83", "O 2.27 0.95 -4.56", "Zr -1.80 0.14 -3.42", "O 0.28 -0.24 -2.82", "O 2.67 3.31 -2.92", "O 0.13 3.54 -2.65", "O -0.57 1.73 -4.26", "O 2.95 0.63 -2.05", "H 3.42 1.10 -1.35", "H 4.31 -1.70 -1.33", "O -0.53 -3.82 -2.66", "H -2.89 -2.29 -1.55", "O 2.72 -1.70 -3.55", "Zr 0.74 -2.29 -3.31", "O -3.79 -0.46 -3.14", "O 1.97 -4.08 -2.92", "O 4.76 -2.45 -1.74", "O -2.91 1.96 -3.30", "O -1.38 -1.83 -4.06", "O -3.43 -2.96 -2.00", "Zr 4.03 -0.12 -3.75", "Zr 1.40 5.08 -3.36", "Zr -1.68 3.58 -3.69", "Zr 3.89 -3.51 -3.43"]}, "run_times": ["the ground state of a slab in VASP, in PBEsol and then r²SCAN and then HSE06, with its answer to a field (139 atoms): 2,300 s on 16 vCPUs (Intel Xeon).", "a core hole of a slab in VASP, in PBEsol and then r²SCAN and then HSE06, 6 runs (139 atoms): 1,768 to 2,645 s each on 16 vCPUs (AMD EPYC, Intel Xeon)."]}